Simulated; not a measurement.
{"formula": "InAl2P3", "space_group": "Cc", "property": "surface energy and band edges", "of": {"face": "(1 0 1)", "terminations": ["P, with InAl2P at 0.11 Å beneath it as cut", "P, with InAl2P at 0.11 Å beneath it as cut"]}, "method": {"name": "r²SCAN on a slab, with HSE06 for the band edges that are marked so", "program": "dft", "known_error": "In our tests on ten faces, ionisation energies were on average 0.4 eV off in HSE06 and 0.8 in r²SCAN, and up to 1.1 and 1.7 too low (MgO), and seven faces' affinities 0.3 and 0.4 eV off on average, and up to 0.9 and 1.2; the surface energy is untested."}, "notes": ["The band edges are the crystal's own, and leave out the face's states in the gap, which either side may hold.", "The cut breaks 6.0 Al–P (2.36 to 2.39 Å) and 3.0 In–P (2.53 to 2.55 Å) bonds per nm², for the two new faces together.", "The slab's two sides end in the same planes, but their atoms may lie differently, so its energy and stress are their means, and any pair of numbers has one for each.", "The slab is bare and stoichiometric. A learned potential (PET-OMat) chose its cut and starting positions, from which r²SCAN relaxed it, with its middle held. A reconstruction may have been missed.", "The remaining notes are on the crystal's structure and ground state.", "The gap in r²SCAN is typically 20 to 30% too narrow, by our tests."], "values": {"mean_surface_energy_J_per_m2": 0.92, "ionisation_energy_eV": [5.77, 5.79], "electron_affinity_eV": [3.81, 3.83], "ionisation_energy_hse06_eV": [6.0, 6.03], "electron_affinity_hse06_eV": [3.68, 3.71], "empty_surface_states_below_conduction_bottom_eV": 0.37, "mean_tensile_surface_stress_averaged_over_directions_N_per_m": 0.5, "outer_atoms_move_out_from_slab_middle_A": [{"P": 0.16}, {"P": 0.25}]}, "structure": {"cell": {"a": 6.87, "b": 11.917, "c": 6.865, "beta": 109.34}, "sites": [["In", "4a", 0, 0.0863, 0], ["Al", "4a", 0.0002, 0.4172, 1], ["Al", "4a", 0.0007, 0.2535, 0.5006], ["P", "4a", 0.1067, 0.4179, 0.3672], ["P", "4a", 0.1331, 0.2609, 0.869], ["P", "4a", 0.137, 0.093, 0.3906]], "relaxed_in": "r²SCAN", "starting_structure": "a calculated one from the Alexandria database", "slab": {"atoms": 108, "thickness_A": 17.9, "surface_cell": {"a": 11.21, "b": 11.92, "gamma": 90.0}}}, "ground_state": {"method": "r²SCAN", "program": "dft", "energy_above_hull_meV_per_atom": 3, "magnetic_order": "none"}, "run_times": {"this_property": ["The learned potential PET-OMat, first guess at the structure, which DFT may not use (12 atoms): 7 s on 4 vCPUs (Intel Xeon).", "The learned potential PET-OMat, screening and relaxations of candidate slabs, 5 runs (at most 128 atoms): from 31 s (1 face) to 5.4 min (14 faces) on 16 vCPUs (AMD EPYC), summing to 9.3 min.", "r²SCAN relaxation in a fixed cell (24 atoms, 9 k-points, cell with vacuum, 5 steps): 23 s on 4 vCPUs (AMD EPYC 9R45).", "r²SCAN relaxation in a fixed cell, 2 runs (cell with vacuum, 5 steps): 21 s (36 atoms, 9 k-points) and 65 s (108 atoms, 4 k-points) on 16 vCPUs (AMD EPYC).", "r²SCAN relaxation in a fixed cell (72 atoms, 4 k-points, cell with vacuum, 5 steps): 4 s on one H100 GPU.", "r²SCAN single point, 10 runs: from 7 s (12 atoms, 36 k-points) to 90 s (72 atoms, 4 k-points, cell with vacuum) on 4 vCPUs, summing to 3.9 min.", "r²SCAN single point, 17 runs: from 14 s (36 atoms, 9 k-points, cell with vacuum) to 2.2 min (72 atoms, 32 k-points, cell with vacuum) on 16 vCPUs (AMD EPYC), summing to 14 min.", "r²SCAN single point with band energies, 2 runs (cell with vacuum): 38 s (36 atoms, 9 k-points, bands at 20 k-points) and 1.8 min (108 atoms, 4 k-points, bands at 12 k-points) on 16 vCPUs (AMD EPYC).", "r²SCAN single point with band energies, 2 runs (12 atoms, bands at 1 k-point): 8 s (36 k-points) and 8 s (3×3×3 k-mesh) on 4 vCPUs (AMD EPYC).", "HSE06 single point (12 atoms, 36 k-points): 14 s on 16 vCPUs (AMD EPYC).", "HSE06 single point, 2 runs (4 k-points, cell with vacuum): 99 s (24 atoms) and 50 min (72 atoms) on 16 vCPUs (AMD EPYC).", "Together these used 21 vCPU-hours and 4 s of an H100.", "These runs were for 8 cuts of its faces together."]}}